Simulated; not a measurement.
{"what": "The passage of one Cu atom through monolayer 1H-MoS₂ with Nb in place of one Mo.", "series": ["Metals through monolayer 1H-MoS₂ with Nb in place of one Mo (the metal changes)", "Cu through openings in monolayer 1H-MoS₂ (the opening changes)"], "method": "Plane-wave PAW DFT in our DFT code, with a smooth cutoff about 450 eV, Gaussian smearing of 0.01 eV, a dipole correction and a search for lower electronic states at each minimum and top. Structures, and every value that names no other method, are from r²SCAN+rVV10 on Γ alone, at its own lattice constant. The values of HSE06+rVV10, rev-vdW-DF2, RPBE are single points at those structures, and not their own minima or saddles. HSE06's rVV10 has our DFT code's own fitted damping. RPBE has no dispersion. Each value under energies includes the change that r²SCAN+rVV10 gave on a Γ-centred 3×3 k-mesh. The periodic cell is neutral, with one guest, and the sheet free-standing, with no substrate, metal film or field. Energies are static, with no zero-point or thermal terms, and with collinear spin and no spin–orbit coupling.", "search": "The learned potential PET-MAD-S 1.6 proposed the structures: it dropped the atom on up to ten spots of each face (or of one, where they're alike) and put it at 16 random places in the sheet, all within 2.4 Å of the defect's middle, and relaxed 13 ways through, of which 3 had their minima relaxed in DFT. The minima and tops given here were then relaxed in r²SCAN+rVV10, with every atom free and the cell fixed, the tops by a climbing elastic band. The atom was also dropped into the widest channel in r²SCAN+rVV10 itself. The path is the lowest over all those hops, which may be joined through copies by symmetry. Hops that looked far lower than the highest weren't climbed. No path was tried on which the atom stays behind in place of one of the sheet's, so a lower route may exist.", "lab_check": "The barriers are unchecked, as we found no measured one for a metal's passage through a known opening. Against related measurements, mostly on supported sheets or bulk crystals, r²SCAN+rVV10 missed two of our marks. Taking a top under the free atom's energy plus 0.3 eV as passable, it gave 4 of 5 reported outcomes (3 of them inferred with DFT's help), but not the only one that was blocked, Au at bilayer silica. For K on graphene it gave a binding 46% (0.46 eV) stronger, and a height just over 7% lower, than those on graphite, against marks of 25% and 7%. It met our marks on 6 bond lengths in graphene's holes (1.2% off on average; 4 are EXAFS fits of N-doped carbon powders) and on adatoms' sites and magnetism (5 of 6 right, but not Co's site).", "known_errors": "The search can miss a lower path or minimum. A second one, with other random starts and twice the effort, moved 5 of 58 random cases' barriers by over 0.1 eV: one down by 0.4 eV (53%), and four up by 8 to 14%. Another learned potential led DFT to a barrier over 0.1 eV lower in 2 of 27 (by 4 to 5%), and to such a deeper minimum in 1 of 28 (by 7% of its binding). Cells about twice as large moved 10 barriers by 0.05 eV on average (1.5% of their mean, but 45% of the smallest), and their binding energies by up to 7%, though the cases that depend most on the k-mesh weren't among them. In 4 cases VASP, on the same structures, differed by up to 0.02 eV in the barrier (at most 8%) and up to 0.13 eV in the binding energy (29% of that one).", "definitions": "A minimum counts if the guest has pulled none of the sheet's atoms from its place and lies within 3.2 Å of the defect's axis, or else only where no other was found. A landing is the lowest such one that an atom dropped from that side relaxed into, which can lie within the sheet, or at which the proposed paths stopped at over 2.1 Å from the middle on that side, if the way from there has the same top. A barrier is the path's top over that landing, so it leaves out the energy to get away again afterwards. The binding energy is the free atom's and the empty sheet's, less that of the deepest minimum that counts, which needn't lie on the path. A height is over the sheet's middle plane, as that lies about the atom. The solid metal is fcc Cu.", "empty_sheet": {"cell": "Mo26S54Nb1", "unstrained_lattice_constant_A": 3.172, "faces_are_alike": true, "widest_straight_channel_radius_to_the_nuclei_A": 1.82, "cell_moment_muB": {"r²SCAN+rVV10": 1.0, "HSE06+rVV10": 1.0, "rev-vdW-DF2": 1.0, "RPBE": 1.0}, "highest_filled_and_lowest_empty_level_from_the_upper_vacuum_eV": {"r²SCAN+rVV10": [-6.12, -5.98], "HSE06+rVV10": [-6.37, -6.03]}, "about": "This is the lowest form that was found from starts near the plain cut. One whose atoms have hopped to other sites could be lower.", "largest_move_as_the_opening_relaxed_A": 0.05}, "free_atom_moment_muB": {"r²SCAN+rVV10": 1.0, "HSE06+rVV10": 1.0, "rev-vdW-DF2": 1.0, "RPBE": 1.0}, "energies": {"barrier_from_above_eV": {"r²SCAN+rVV10": 4.81, "HSE06+rVV10": 5.03, "rev-vdW-DF2": 4.76, "RPBE": 5.09}, "binding_energy_eV": {"r²SCAN+rVV10": 3.53, "HSE06+rVV10": 3.3, "rev-vdW-DF2": 3.03, "RPBE": 2.47}, "top_over_the_free_atom_eV": {"r²SCAN+rVV10": 1.28, "HSE06+rVV10": 1.72, "rev-vdW-DF2": 1.73, "RPBE": 2.62}, "deepest_minimum_over_the_solid_metal_eV": {"r²SCAN+rVV10": 0.61}, "top_over_the_solid_metal_eV": {"r²SCAN+rVV10": 5.42}, "deepest_minimum_over_an_adatom_on_the_perfect_sheet_eV": {"r²SCAN+rVV10": -1.75, "HSE06+rVV10": -1.93, "rev-vdW-DF2": -1.67, "RPBE": -1.69}, "top_over_an_adatom_on_the_perfect_sheet_eV": {"r²SCAN+rVV10": 3.06, "HSE06+rVV10": 3.09, "rev-vdW-DF2": 3.09, "RPBE": 3.39}}, "agreement": {"barrier_from_above": "The 4 functionals span 0.33 eV (7% of r²SCAN+rVV10's value), and agree on the sign.", "binding_energy": "The 4 functionals span 1.06 eV (30% of r²SCAN+rVV10's value), and agree on the sign.", "top_over_the_free_atom": "The 4 functionals span 1.34 eV (105% of r²SCAN+rVV10's value), and agree on the sign."}, "rates": {"about": "log₁₀ of the passages a second of an atom at the upper landing, by Arrhenius's law with an assumed, and not calculated, attempt frequency of 10¹³ per second. It leaves out getting away on the far side, and the atom's leaving by easier ways.", "at_100_C": {"r²SCAN+rVV10": -52.0, "HSE06+rVV10": -54.9, "rev-vdW-DF2": -51.3, "RPBE": -55.7, "spread_in_decades": 4.5}, "at_400_C": {"r²SCAN+rVV10": -23.0, "HSE06+rVV10": -24.7, "rev-vdW-DF2": -22.6, "RPBE": -25.1, "spread_in_decades": 2.5}}, "landing_from_above": {"height_A": 2.66, "nearest_neighbours_A": {"S": [2.21, 2.21, 2.21], "Nb": [2.67]}, "guest_hirshfeld_moment_muB": 0.0, "guest_bader_charge_e": 0.57, "largest_move_of_a_sheet_atom_A": 0.08, "cell_moment_muB": {"r²SCAN+rVV10": 0.0, "HSE06+rVV10": 0.0, "rev-vdW-DF2": 0.0, "RPBE": 0.0}, "highest_filled_and_lowest_empty_level_from_the_upper_vacuum_eV": {"r²SCAN+rVV10": [-5.86, -4.12], "HSE06+rVV10": [-6.14, -3.99]}}, "top_of_the_path": {"height_A": -0.0, "nearest_neighbours_A": {"Nb": [2.21], "Mo": [2.21, 2.21], "S": [2.42, 2.42, 2.42, 2.42, 2.48, 2.48]}, "guest_hirshfeld_moment_muB": 0.0, "guest_bader_charge_e": 0.29, "sheet_bonds_opened": ["Mo–Nb from 3.20 to 3.87 Å", "Mo–Nb from 3.20 to 3.87 Å"], "largest_move_of_a_sheet_atom_A": 0.42, "cell_moment_muB": {"r²SCAN+rVV10": 0.0, "HSE06+rVV10": 0.0, "rev-vdW-DF2": 0.0, "RPBE": 0.0}, "highest_filled_and_lowest_empty_level_from_the_upper_vacuum_eV": {"r²SCAN+rVV10": [-5.67, -4.89], "HSE06+rVV10": [-6.02, -4.72]}, "energy_of_bending_the_sheet_alone_eV": 2.76}, "path": {"about": "From above to below, in r²SCAN+rVV10, without the finer mesh. Energies count from the landing from above, and the images' include the smearing's entropy.", "steps": [{"minimum_eV": 0.0, "height_A": 2.66, "nearest_neighbours_A": {"S": [2.21, 2.21, 2.21], "Nb": [2.67]}}, {"hop": "not climbed, as it looked far lower than the highest"}, {"minimum_eV": 0.38, "height_A": 2.61, "nearest_neighbours_A": {"S": [2.18, 2.18, 2.2]}}, {"hop": "climbed", "top_eV": 4.82, "images_height_A": [2.61, 2.04, 1.26, 0.62, -0.0, -0.63, -1.27, -2.04, -2.61], "images_eV": [0.38, 0.66, 2.11, 3.61, 4.82, 3.59, 2.09, 0.67, 0.38], "images_cell_moment_muB": [0, 0, 0, 0, 0, 0, 0, 0, 0]}, {"minimum_eV": 0.38, "height_A": -2.61, "nearest_neighbours_A": {"S": [2.18, 2.18, 2.2]}}, {"hop": "not climbed, as it looked far lower than the highest"}, {"minimum_eV": 0.0, "height_A": -2.66, "nearest_neighbours_A": {"S": [2.21, 2.21, 2.21], "Nb": [2.67]}}], "crosses_this_far_from_the_axis_A": 1.8, "higher_paths_tops_eV": [4.89, 5.32]}, "structures": {"about": "Cartesian positions in Å, from r²SCAN+rVV10, of the guest and of 24 of the sheet's atoms about its way.", "cell": [[14.276, 8.242, 0.0], [-14.276, 8.242, 0.0], [0.0, 0.0, 17.0]], "empty": ["Mo 3.20 -0.01 0.00", "S -3.17 1.83 1.55", "S -3.17 1.83 -1.55", "Nb 0.00 0.00 0.00", "S 1.63 -0.94 1.56", "S 1.63 -0.94 -1.56", "Mo -1.59 2.78 0.00", "S 0.00 1.88 1.56", "S 0.00 1.88 -1.56", "Mo 1.59 2.78 0.00", "S 3.17 1.83 1.55", "S 3.17 1.83 -1.55", "Mo 0.00 -5.49 0.00", "Mo -1.61 -2.77 0.00", "S 0.00 -3.66 1.55", "S 0.00 -3.66 -1.55", "Mo 1.61 -2.77 0.00", "S 3.19 -3.68 1.55", "S 3.19 -3.68 -1.55", "S -3.19 -3.68 1.55", "S -3.19 -3.68 -1.55", "Mo -3.20 -0.01 0.00", "S -1.63 -0.94 1.56", "S -1.63 -0.94 -1.56"], "landing_from_above": ["Cu 0.00 0.00 2.68", "Mo 3.20 0.01 0.02", "S -3.19 1.84 1.57", "S -3.17 1.83 -1.54", "Nb 0.00 0.00 0.00", "S 1.68 -0.97 1.62", "S 1.62 -0.93 -1.55", "Mo -1.61 2.77 0.02", "S 0.00 1.94 1.62", "S 0.00 1.87 -1.55", "Mo 1.61 2.77 0.02", "S 3.19 1.84 1.57", "S 3.17 1.83 -1.54", "Mo 0.00 -5.50 0.00", "Mo -1.59 -2.78 0.02", "S 0.00 -3.68 1.56", "S 0.00 -3.67 -1.54", "Mo 1.59 -2.78 0.02", "S 3.19 -3.69 1.56", "S 3.17 -3.67 -1.56", "S -3.19 -3.69 1.56", "S -3.17 -3.67 -1.56", "Mo -3.20 0.01 0.02", "S -1.68 -0.97 1.62", "S -1.62 -0.93 -1.55"], "top_of_the_path": ["Cu 0.00 -1.79 0.00", "Mo 3.22 0.02 0.00", "S -3.17 1.86 1.55", "S -3.17 1.86 -1.55", "Nb 0.00 0.42 0.00", "S 1.64 -0.92 1.54", "S 1.64 -0.92 -1.54", "Mo -1.61 2.85 0.00", "S 0.00 2.08 1.66", "S 0.00 2.08 -1.66", "Mo 1.61 2.85 0.00", "S 3.17 1.86 1.55", "S 3.17 1.86 -1.55", "Mo 0.00 -5.55 0.00", "Mo -1.88 -2.96 0.00", "S 0.00 -3.74 1.53", "S 0.00 -3.74 -1.53", "Mo 1.88 -2.96 0.00", "S 3.33 -3.77 1.63", "S 3.33 -3.77 -1.63", "S -3.33 -3.77 1.63", "S -3.33 -3.77 -1.63", "Mo -3.22 0.02 0.00", "S -1.64 -0.92 1.54", "S -1.64 -0.92 -1.54"]}, "run_times": ["relaxation with r²SCAN+rVV10 in our DFT code (3 atoms): 6 s on 8 vCPUs (AMD EPYC).", "starting structures, relaxed by the learned potential PET-MAD-S 1.6 (81 atoms): 45 s on 4 vCPUs (AMD EPYC).", "r²SCAN+rVV10 relaxations in our DFT code, with searches for lower electronic states, 12 runs (81 to 82 atoms): 78 to 209 s each on 16 vCPUs (AMD EPYC).", "a search for resting places and paths, by the learned potential PET-MAD-S 1.6 (82 atoms): 849 s on 8 vCPUs (Intel Xeon).", "r²SCAN+rVV10 climbing elastic band in our DFT code, with a search for lower electronic states at its top, 3 runs (82 atoms): 240 to 363 s each on 16 vCPUs (AMD EPYC).", "single points in our DFT code, with searches for lower electronic states, by r²SCAN+rVV10, rev-vdW-DF2, RPBE, 4 runs (1 to 82 atoms): 31 to 582 s each on 16 vCPUs (AMD EPYC).", "HSE06+rVV10 single point in our DFT code, started from r²SCAN+rVV10's, with searches for lower electronic states, 4 runs (1 to 82 atoms): 22 to 78 s each on one H200.", "single points in our DFT code, with searches for lower electronic states, by r²SCAN+rVV10 (81 atoms): 164 s on 16 vCPUs (AMD EPYC).", "r²SCAN+rVV10 relaxation of the solid metal in our DFT code (1 atoms): 8 s on 8 vCPUs (AMD EPYC)."]}